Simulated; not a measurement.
{"formula": "KY(TeO3)2", "space_group": "Pnma", "property": "the gap in a hybrid whose exact exchange follows the crystal's screening at every distance", "method": {"name": "a range-separated dielectric-dependent hybrid, starting from the crystal as relaxed in r²SCAN", "program": "dft", "run_in": "DD-RSH-CAM with spin–orbit coupling", "in_general": "DD-RSH-CAM (Chen et al., 2018, Phys. Rev. Materials 2, 073803) has full exact exchange at short range, and at long range a share 1/ε∞, by r²SCAN. Elements beyond Ni bring spin–orbit coupling, except beside some lanthanides. Zero-point motion is omitted. On 37 semiconductors without O or Cu, at measured cells, its mean error was 0.16 eV, and plain HSE06's 0.22. Many oxides' gaps are 0.5 to 1 eV too wide. The DFT code gives the permittivity, the screening and the levels. Our own scripts fit the range, and find the band edges, taking levels between the k-mesh's points from a like hybrid of shorter range."}, "notes": ["The DFT code calculated the crystal as relaxed in r²SCAN, with no atom moved, and made its orbitals self-consistent in the dielectric-dependent hybrid DD-RSH-CAM. Here its share of exact exchange falls from 100% at short range to 30.0% at long range, and the rest is PBE's. The share is half way down when two electrons are 0.37 Å apart."], "structure": {"cell": {"a": 13.617, "b": 6.013, "c": 8.601}, "sites": [["K", "4c", 0.1277, 0.25, 0.002], ["Y", "4c", 0.4086, 0.25, 0.7882], ["Te", "4c", 0.1975, 0.25, 0.5055], ["Te", "4c", 0.4205, 0.25, 0.2205], ["O", "4c", 0.3318, 0.25, 0.5534], ["O", "4c", 0.4791, 0.25, 0.0242], ["O", "8d", 0.0099, 0.5135, 0.8065], ["O", "8d", 0.2012, 0.0106, 0.368]], "relaxed_in": "r²SCAN", "starting_structure": "a measured one from the Crystallography Open Database"}, "values": {"band_gap_by_DD-RSH-CAM_in_eV": 5.7, "excess_of_the_least_direct_gap_over_the_band_gap_by_DD-RSH-CAM_in_eV": 0, "electronic_permittivity_by_r²SCAN": 3.34, "inverse_range_of_the_screening_in_Å⁻¹": 1.3}, "notes_on_the_results": {"notes": ["The share at long range is the inverse of the electronic permittivity, which by perturbation theory in r²SCAN is 3.34, the mean of the principal values 3.23, 3.25 and 3.53.", "The inverse range, μ = 1.30 Å⁻¹, is fitted to the screening, as calculated at 1588 wavevectors in the random-phase approximation on r²SCAN's bands.", "Band gap in DD-RSH-CAM, with spin–orbit coupling: 5.70 eV, direct, at Γ. Without the coupling the band gap is the same. The change that the coupling makes was found on a coarser k-mesh."]}, "run_times": {"this_calculation": ["r²SCAN DFPT permittivity and Born charges with their ground state (40 atoms, 18 k-points, further k-points of its own for the field's response): 38 s on 16 vCPUs (AMD EPYC).", "RPA@r²SCAN dielectric matrix at one q-point with its ground state (40 atoms, 2 k-points, 2,938 empty bands, 100 eV screening cutoff): 3.7 min on 16 vCPUs (AMD EPYC).", "DD-RSH-CAM single point, 2 runs (40 atoms): 2.4 min (6 k-points) and 4.3 min (8 k-points) on 16 vCPUs (AMD EPYC).", "DD-RSH-CAM's screened stand-in single point with band energies, 2 runs (40 atoms): 6.0 min (8 k-points, bands at 4 k-points) and 7.8 min (6 k-points, bands at 6 k-points) on 16 vCPUs.", "r²SCAN+SOC single point with band energies (40 atoms, 12 k-points, with a search for the band edges over many further k-points): 24 s on 16 vCPUs (AMD EPYC).", "DD-RSH-CAM+SOC single point (40 atoms, 6 k-points): 8.5 min on 32 vCPUs (AMD EPYC).", "Together these used 11 vCPU-hours."]}}